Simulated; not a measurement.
{"formula": "LiTlUBr6", "space_group": "P-31c", "property": "electric field gradients and quadrupole couplings", "method": {"name": "r²SCAN+U (U = 1 eV on uranium)", "program": "dft", "known_error": "In our tests on 74 crystals, none a known magnet or with a U, 83 quadrupole couplings lay typically 10% from the measured ones, but small ones can be far off, and in four salts with nearly degenerate d orbitals Fe's Mössbauer splittings were mostly 1.6 to 3 times too large."}, "notes": ["The gradients are for atoms at rest. Vzz is the tensor's principal value of largest size. A coupling is the size of eQVzz/h, for the isotope's tabulated quadrupole moment Q (Stone, IAEA, INDC(NDS)-0833, 2021).", "Spin–orbit coupling is left out, which can move the gradients at and beside Tl and U. In our tests it moved some heavy elements' by next to nothing, and Bi's in Bi₂Se₃ by over half.", "We haven't compared a gradient at Tl with measurement, so the known error doesn't cover it.", "The gradients are those of the magnetic state, whose order, uneven filling of the orbitals or slight distortion can give a site a gradient or an asymmetry that the structure's symmetry forbids. Where it makes a site's atoms differ, the largest is given. An NQR line leaves out the hyperfine field of that order, which would split it.", "The remaining notes are on the crystal's structure and ground state.", "The ground state's moments on uranium are the spins alone, without the orbital moments that spin–orbit coupling brings. The real moments on uranium, and their order, may be quite different, or they may vanish.", "In our tests on UO₂, CeO₂ and CeF₃, the gap in r²SCAN+U was about 1 to 3 eV too narrow (against the measured gaps in Chen and Kaltsoyannis, J. Phys. Chem. C 126, 11426, 2022; Lukens et al., Chemical Science, 2023; and Itoh et al., Journal of Luminescence, 2009).", "With spin–orbit coupling a gap in r²SCAN+U is usually too narrow, so it needn't be nearer the real one than the gap without.", "r²SCAN+U can choose the wrong magnetic order, or give one to a crystal that really has none."], "caution": "Some of these results are doubtful; see the notes after them.", "structure": {"cell": {"a": 7.151, "c": 14.525}, "sites": [["Li", "2c", "1/3", "2/3", 0.25], ["Tl", "2b", 0, 0, 0], ["U", "2d", "2/3", "1/3", 0.25], ["Br", "12i", -0.002, 0.3668, 0.6388]], "relaxed_in": "r²SCAN+U (U = 1 eV on uranium)", "starting_structure": "a calculated one from the Alexandria database"}, "values": {"sites": {"Li": {"Vzz_1e21_V_per_m2": -0.007, "asymmetry": 0.0, "isotope": "7Li", "quadrupole_coupling_size_MHz": 0.007, "highest_NQR_line_MHz": 0.0035}, "Tl": {"Vzz_1e21_V_per_m2": -2.67, "asymmetry": 0.0}, "U": {"Vzz_1e21_V_per_m2": null}, "Br": {"Vzz_1e21_V_per_m2": 8.75, "asymmetry": 0.86, "Vzz_axis": "towards a neighbouring U", "isotope": "79Br", "quadrupole_coupling_size_MHz": 65.3, "highest_NQR_line_MHz": 36.5}}}, "ground_state": {"method": "r²SCAN+U", "program": "dft", "energy_above_hull_meV_per_atom": 16, "magnetic_order": "ferromagnetic", "kind_of_order_is_decided_in_this_method": false}, "notes_on_the_results": {"notes": ["In 10²¹ V/m², Vzz comes out as +6.79 (asymmetry 0.00) at U. That isn't given as a value, since the f shell may be partly filled, and this calculation can't be relied on for which of its orbitals are filled.", "By Löwdin's projections, Br's p orbital along the axis of Vzz holds 1.70 electrons, and the two across it 1.83 each on average. These counts move charge from anions to cations, so they compare only between sites with like neighbours, and to about 0.03 electron. In our tests an imbalance of under 0.2 electron followed the gradient poorly.", "Where the asymmetry is near 1, Vzz's sign and axis say little.", "The remaining notes are on the crystal's structure and ground state.", "The magnetic order is undecided, since the lowest states are too close to rank with confidence. The spins lie 7.2 Å or more apart and hardly couple, so they would be paramagnetic at all but the lowest temperatures.", "The gap depends on the order: in r²SCAN+U and on the same k-points, another state, with opposed spins and no net moment, has a gap that is 0.10 eV wider.", "The electrons with a U may settle in several states, and this is the lowest that a search found in this cell."]}, "run_times": {"this_property": ["r²SCAN+U single point with electric field gradients (18 atoms, 75 k-points, spin-polarised): 24 s on 16 vCPUs (AMD EPYC).", "r²SCAN+U single point (18 atoms, 75 k-points, spin-polarised): 44 s on 16 vCPUs (Intel Xeon).", "Together these used 18 vCPU-minutes."]}}